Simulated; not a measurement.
{"formula": "Ni15Zn4Ge", "space_group": "P4/mmm", "property": "plasma frequency and Fermi velocity", "method": {"name": "r²SCAN", "program": "The DFT code and BoltzTraP2 26.3.1", "known_error": "In our tests on 28 metals, its plasma frequencies missed the measured ones by 13% in the median and were mostly too high, most of all in the magnets Fe and FeSn, at 1.7 and 2.6 times the measured."}, "notes": ["BoltzTraP2 interpolated the bands from 630 irreducible k-points. The sums over the Fermi surface are at 300 K, without spin–orbit coupling. The plasma frequency is Drude's, unscreened. All electrons are taken to have one mean free path λ, which isn't calculated. Correlations that make electrons heavier are left out.", "These are the figures of the magnetic order that is given, and can change much with that order.", "The remaining notes are on the crystal's structure and ground state.", "r²SCAN can give a metal moments that are too large, or that the real one lacks, and can choose the wrong order."], "structure": {"cell": {"a": 3.537, "c": 17.626}, "sites": [["Ni", "1a", 0, 0, 0], ["Ni", "2e", 0, 0.5, 0.5], ["Ni", "2g", 0, 0, 0.1995], ["Ni", "2g", 0, 0, 0.4], ["Ni", "4i", 0, 0.5, 0.0994], ["Ni", "4i", 0, 0.5, 0.3001], ["Zn", "2h", 0.5, 0.5, 0.2005], ["Zn", "2h", 0.5, 0.5, 0.4], ["Ge", "1c", 0.5, 0.5, 0]], "relaxed_in": "r²SCAN", "starting_structure": "a calculated one from the Alexandria database"}, "values": {"plasma_frequency_eV": 3.89, "rms_fermi_velocity_1e5_m_per_s": 3.2, "resistivity_times_mean_free_path_1e-16_ohm_m2": 12.2, "lowest_plasma_frequency_eV": 3.32, "highest_plasma_frequency_eV": 4.14, "resistivity_times_mean_free_path_along_best_axis_1e-16_ohm_m2": 10.7, "resistivity_times_mean_free_path_along_worst_axis_1e-16_ohm_m2": 16.9, "spin_polarisation_of_current_percent": 22}, "ground_state": {"method": "r²SCAN", "program": "dft", "energy_above_hull_meV_per_atom": 19, "magnetic_order": "ferromagnetic"}, "notes_on_the_results": {"notes": ["The plasma frequency is 4.14 eV in the ab plane and 3.32 along c, with a root mean square of 3.89.", "The resistivity times λ is 10.7 × 10⁻¹⁶ Ω m² in the ab plane and 16.9 along c, with a harmonic mean of 12.2.", "The mean plasma frequency is 3.03 eV for the majority spin and 2.43 eV for the minority spin, which add in squares. In these sums the two spins have 0.13 and 0.49 states per eV and atom, with root-mean-square velocities of 5.49 and 2.24 × 10⁵ m/s. With one relaxation time, the current's spin polarisation is 22%, in favour of the majority spin."]}, "run_times": {"this_property": ["r²SCAN single point with band energies, 13 runs (20 atoms, 1,014 k-points, spin-polarised): from 46 s (bands at 45 k-points) to 2.0 min (bands at 160 k-points) on 16 vCPUs, summing to 18 min.", "BoltzTraP2, band interpolation and Boltzmann transport, 4 runs (20 atoms): from 8 s (40 bands, 45 irreducible k-points) to 19 s (42 bands, 630 irreducible k-points) on 4 vCPUs (Intel Xeon), summing to 52 s.", "Together these used 4.9 vCPU-hours."]}}